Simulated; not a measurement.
{"formula": "Sr3CaTi4O12", "space_group": "C2", "property": "spin–orbit splittings at the band edges", "method": {"name": "r²SCAN with spin–orbit coupling", "program": "dft", "known_error": "In our tests on 11 semiconductors with no atom heavier than tellurium, r²SCAN's split-off energies were typically 5% under the measured ones (in Carrier and Wei, arXiv:cond-mat/0403409), while its gaps are usually too narrow, and its spin splittings have had only one test against measurement (Sakano et al., arXiv:1205.3005)."}, "notes": ["The bands, and so the gap, were made self-consistent with spin–orbit coupling, with no atom moved.", "Coordinates of k are in the reciprocal axes of the conventional cell.", "The remaining notes are on the crystal's structure and ground state.", "The gap in r²SCAN is typically 20 to 30% too narrow, by our tests."], "structure": {"cell": {"a": 9.505, "b": 5.522, "c": 9.495, "beta": 109.28}, "sites": [["Sr", "2a", 0, 0, 0], ["Sr", "4c", 0.2499, 1.0025, 0.7498], ["Ca", "2b", 0, 0.4925, 0.5], ["Ti", "4c", 0.1251, 0.4971, 0.873], ["Ti", "4c", 0.1259, 0.9956, 0.3763], ["O", "2a", 0, 0.4681, 0], ["O", "2b", 0, 0.9411, 0.5], ["O", "4c", 0.0133, 0.2571, 0.7363], ["O", "4c", 0.0134, 0.7553, 0.2415], ["O", "4c", 0.2271, 0.2718, 0.5088], ["O", "4c", 0.2398, 0.761, 0.0085], ["O", "4c", 0.25, 0.5491, 0.7489]], "relaxed_in": "r²SCAN", "starting_structure": "a calculated one from the Materials Project"}, "values": {"r²SCAN_gap_without_the_coupling_eV": 2.52, "r²SCAN_gap_with_the_coupling_eV": 2.52, "valence_top_at": "near k = (0.46, 0, −0.44)", "conduction_bottom_at": "Γ", "valence_spin_splitting_meV": 1, "conduction_spin_splitting_meV": 0, "conduction_spin_splitting_coefficient_α_eV_Å": 0.09}, "ground_state": {"method": "r²SCAN", "program": "dft", "energy_above_hull_meV_per_atom": 10, "magnetic_order": "none"}, "notes_on_the_results": {"notes": ["Without the coupling, the conduction edge at Γ has three levels within 90 meV. With it, the second pair of levels there lies 46 meV higher than the first, and the third 96 meV higher. The closest fit to one threefold level has a split-off energy of 28 meV. That doesn't count as a value, since unrelated levels can fit so small an energy by chance.", "Without the coupling, the valence edge isn't a threefold level that lies clear of the other bands, so it gets no split-off energy.", "Spins at the valence edge: the band's two branches lie within 1 meV of each other. The edge is a valley away from the k-points at which time reversal makes them meet, so it has no linear coefficient.", "Spins at the conduction edge: the band's two branches lie within 1 meV of each other. Near Γ they part by 2αk, with a linear coefficient α of 0.09 eV Å roughly along [1 0 1] and next to nothing across it. The spins keep mostly to one axis, roughly along [1 0 −1]. Their component along it makes up 99% of their squared length, with each direction of k weighted by its splitting squared. Rashba's pattern makes up 60% of the spins' squared length, with the same weights."]}, "run_times": {"this_property": ["r²SCAN+SOC single point with band energies (20 atoms, 48 k-points, with a search for the band edges over many further k-points): 77 s on 16 vCPUs (AMD EPYC)."]}}